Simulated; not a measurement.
{"formula": "Mg6Ir2Pd", "space_group": "P-3m1", "property": "plasma frequency and Fermi velocity", "method": {"name": "r²SCAN", "program": "The DFT code and BoltzTraP2 26.3.1", "known_error": "In our tests on 28 metals, its plasma frequencies missed the measured ones by 13% in the median and were mostly too high, most of all in the magnets Fe and FeSn, at 1.7 and 2.6 times the measured."}, "notes": ["BoltzTraP2 interpolated the bands from 192 irreducible k-points. The sums over the Fermi surface are at 300 K, without spin–orbit coupling. The plasma frequency is Drude's, unscreened. All electrons are taken to have one mean free path λ, which isn't calculated. Correlations that make electrons heavier are left out."], "structure": {"cell": {"a": 4.518, "c": 8.427}, "sites": [["Mg", "2c", 0, 0, 0.3], ["Mg", "2d", "1/3", "2/3", 0.0928], ["Mg", "2d", "1/3", "2/3", 0.4328], ["Ir", "2d", "1/3", "2/3", 0.7561], ["Pd", "1a", 0, 0, 0]], "relaxed_in": "r²SCAN", "starting_structure": "a calculated one from the Alexandria database"}, "values": {"plasma_frequency_eV": 4.74, "rms_fermi_velocity_1e5_m_per_s": 8.04, "resistivity_times_mean_free_path_1e-16_ohm_m2": 18.5, "lowest_plasma_frequency_eV": 4.01, "highest_plasma_frequency_eV": 5.06, "resistivity_times_mean_free_path_along_best_axis_1e-16_ohm_m2": 16.5, "resistivity_times_mean_free_path_along_worst_axis_1e-16_ohm_m2": 24.6}, "ground_state": {"method": "r²SCAN", "program": "dft", "energy_above_hull_meV_per_atom": 24, "magnetic_order": "none"}, "notes_on_the_results": {"notes": ["The plasma frequency is 5.06 eV in the ab plane and 4.01 along c, with a root mean square of 4.74. On their own k-mesh, these sums have 0.22 states per eV and atom at the Fermi level.", "The resistivity times λ is 16.5 × 10⁻¹⁶ Ω m² in the ab plane and 24.6 along c, with a harmonic mean of 18.5."]}, "run_times": {"this_property": ["r²SCAN single point with band energies (9 atoms, 375 k-points, bands at 69 k-points): 18 s on 4 vCPUs (Intel Xeon).", "r²SCAN single point with band energies, 2 runs (9 atoms, 375 k-points): 9 s (bands at 192 k-points) and 14 s (bands at 320 k-points) on 16 vCPUs (AMD EPYC).", "BoltzTraP2, band interpolation and Boltzmann transport, 2 runs (9 atoms, 5 bands): 13 s (69 irreducible k-points) and 14 s (192 irreducible k-points) on 4 vCPUs (AMD EPYC).", "Together these used 9.1 vCPU-minutes."]}}